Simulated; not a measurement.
{"formula": "MgHgS2", "space_group": "P-4m2", "property": "dielectric response", "method": {"name": "r²SCAN perturbation theory, at 0 K", "program": "dft", "known_error": "In our tests against measurements, in r²SCAN, electronic permittivities of main-group and closed-shell compounds were typically 4% too high (65 crystals), and static ones under 20 were 4% off (85, mostly measured at room temperature)."}, "notes": ["The indices and the reflectance, at normal incidence, hold well below the gap and above the vibrations, and the polarisability is by Clausius and Mossotti's relation. A single permittivity is a mean over directions, and the single index and the reflectance follow from the mean electronic permittivity. The principal indices are listed lowest first, and the birefringence is their spread.", "Tensors have x along a and y in the plane of a and b, and a Born tensor is that of the atom at its site's listed position, with a row for each direction of the field.", "The listed frequencies are harmonic, at Γ and transverse, with each degenerate set given once. Stability away from Γ wasn't calculated.", "The static permittivity is for a cell that keeps its shape, so it leaves out any part from a piezoelectric strain.", "The values leave out spin–orbit coupling.", "The remaining notes are on the crystal's structure and ground state.", "The gap in r²SCAN is typically 20 to 30% too narrow, by our tests."], "values": {"static_permittivity": 12.2, "electronic_permittivity": 5.64, "ionic_permittivity": 6.58, "refractive_index": 2.37, "principal_refractive_indices": [2.323, 2.4, 2.4], "birefringence": 0.077, "reflectance_below_the_gap": 0.166, "electronic_polarisability_Å3_per_formula_unit": 14.1, "static_permittivity_tensor": [[13.4, 0, 0], [0, 13.4, 0], [0, 0, 9.78]], "electronic_permittivity_tensor": [[5.76, 0, 0], [0, 5.76, 0], [0, 0, 5.4]], "born_charges_e": [{"site": "Mg", "mean": 1.95, "tensor": [[1.83, 0, 0], [0, 1.83, 0], [0, 0, 2.19]]}, {"site": "Hg", "mean": 2.52, "tensor": [[2.67, 0, 0], [0, 2.67, 0], [0, 0, 2.22]]}, {"site": "S", "mean": -2.24, "tensor": [[-2.55, 0, 0], [0, -1.95, 0], [0, 0, -2.2]]}], "infrared_active_frequencies_cm-1": [53, 156, 223, 310, 347], "permittivity_that_each_adds": [2.79, 0.72, 1.72, 0.74, 0.62], "other_optical_frequencies_cm-1": [279], "highest_polar_longitudinal_frequency_cm-1": 382}, "structure": {"cell": {"a": 4.121, "c": 5.711}, "sites": [["Mg", "1a", 0, 0, 0], ["Hg", "1c", 0.5, 0.5, 0.5], ["S", "2g", 0, 0.5, 0.233]], "relaxed_in": "r²SCAN", "starting_structure": "a calculated one, made by putting other elements into a structure from the Materials Project or the Crystallography Open Database and relaxing it with the learned potential PET-OMat"}, "ground_state": {"method": "r²SCAN", "program": "dft", "energy_above_hull_meV_per_atom": 37, "magnetic_order": "none"}, "notes_on_the_results": {"notes": ["Of the 6.58 that the ions add to the mean permittivity, 2.79 comes from the vibration at 53 cm⁻¹ (kinetic energy 42% S, 33% Mg and 25% Hg), 1.72 from that at 223 cm⁻¹ (89% S) and 0.74 from that at 310 cm⁻¹ (77% Mg and 23% S). The polar vibrations' mean frequency, weighted by what each adds and taken over inverse squares, is 78 cm⁻¹.", "The lowest optical vibration's kinetic energy is 42% S, 33% Mg and 25% Hg, and the highest one's 53% Mg and 47% S."]}, "run_times": {"this_property": ["r²SCAN DFPT Γ-point phonons, permittivity and Born charges with their ground state (4 atoms, 150 k-points, 700-point k-mesh for the density and further k-points of its own for the field's response): 42 s on 4 vCPUs (AMD EPYC).", "r²SCAN DFPT Γ-point phonons with their ground state (4 atoms, 576 k-points): 13 s on 16 vCPUs (AMD EPYC).", "Together these used 6.3 vCPU-minutes."]}}